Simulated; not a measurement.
{"formula": "Ca3ZrZn4", "space_group": "P4/mmm", "property": "relaxed structure and formation energy", "method": {"name": "r²SCAN", "program": "dft", "known_error": "On alloys and other crystals with few anions or none in our tests, it missed measured formation enthalpies by 0.05 eV per atom and volumes by 1.5% on average. Its competing phases and elements may have used any of our builds. Put on one zero, their energies agreed within 0.13 meV per atom in nine of ten, but about one magnetic run in fifty ended in another state."}, "notes": ["A learned potential took the relaxation's first steps, and DFT finished it. No distortion of lower symmetry was looked for, except any that an order of spins or orbitals brings, so the crystal may be unstable against one.", "The hull is built from a list of measured and predicted phases of these elements, in the same method. Most of those were relaxed by a learned potential and then loosely by DFT, which in a few left the potential's cell as it was.", "In our tests the cohesive energies of 22 transition metals missed by 0.4 eV per atom on average, and a compound carries its elements' errors in proportion.", "The states at the Fermi level are averaged over about 0.1 eV.", "A label such as Ca1 counts that element's sites, in the structure's order.", "Our list of phases has no other structure of this formula, so none was compared."], "values": {"formation_energy_eV_per_atom": -0.223, "energy_above_hull_meV_per_atom": 46, "cohesive_energy_eV_per_atom": 2.45, "band_gap_eV": 0.0, "states_at_fermi_level_per_eV_per_atom": 0.57, "unenhanced_sommerfeld_coefficient_mJ_per_K2_per_mol_of_atoms": 1.34, "density_g_per_cm3": 4.37, "volume_Å3_per_atom": 22.45, "magnetic_order": "none", "dimensions_of_bonding": 3, "is_polar": false, "nearest_neighbours_Å": {"Zr–Zn": 2.89, "Ca–Zn": 3.1}, "neighbours": {"Ca1": "8 Zn at 3.10 Å and 4 Ca at 3.53 Å", "Ca2": "8 Zn (4 at 3.15 and 4 at 3.20 Å), 1 Zr at 3.46 Å and 4 Ca at 3.53 Å", "Zr": "8 Zn at 2.89 Å, 2 Ca at 3.46 Å and 4 Zr at 3.53 Å", "Zn1": "8 Ca (4 at 3.10 and 4 at 3.15 Å)", "Zn2": "4 Zr at 2.89 Å, 1 Zn at 2.90 Å and 4 Ca at 3.20 Å"}, "lowest_mixture_of_other_formulas": [{"formula": "CaZn", "space_group": "Pnma", "share_of_atoms": 0.75, "formation_energy_eV_per_atom": -0.252, "structure_is_by_analogy": true}, {"formula": "ZrZn", "space_group": "Pm-3m", "share_of_atoms": 0.25, "formation_energy_eV_per_atom": -0.322, "structure_is_from": "the Materials Project"}], "energy_above_that_mixture_meV_per_atom": 46}, "structure": {"cell": {"a": 3.531, "c": 14.403}, "sites": [["Ca", "1a", 0, 0, 0], ["Ca", "2g", 0, 0, 0.2601], ["Zr", "1b", 0, 0, 0.5], ["Zn", "2h", 0.5, 0.5, 0.1272], ["Zn", "2h", 0.5, 0.5, 0.3995]], "relaxed_in": "r²SCAN", "before_relaxation": {"source": "a calculated one from the Alexandria database", "space_group": "P4/mmm", "cell": {"a": 3.545, "c": 14.574}, "sites": [["Ca", "1a", 0, 0, 0], ["Ca", "2g", 0, 0, 0.2615], ["Zr", "1b", 0, 0, 0.5], ["Zn", "2h", 0.5, 0.5, 0.1304], ["Zn", "2h", 0.5, 0.5, 0.3984]]}}, "notes_on_the_results": {"notes": ["The formation energy is relative to fcc Ca, ω-Zr (lower in r²SCAN than its usual form) and hcp Zn.", "No lower state came from starting with parallel spins."]}, "run_times": {"relaxation_and_ground_state": ["The learned potential PET-MAD, first guess at the structure, which DFT may not use (8 atoms): 11 s on 4 vCPUs (AMD EPYC).", "r²SCAN single point, 5 runs (8 atoms): from 6 s (196 k-points, light settings) to 17 s (50 k-points, spin-polarised) on 4 vCPUs (AMD EPYC), summing to 63 s.", "r²SCAN relaxation (8 atoms, 256 k-points, 5 steps): 18 s on 4 vCPUs (AMD EPYC).", "r²SCAN single point with band energies (8 atoms, 256 k-points, bands at 141 k-points): 6 s on 16 vCPUs (AMD EPYC).", "Together these used 7.7 vCPU-minutes."]}}